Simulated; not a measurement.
{"formula": "Ca3Pd2In3", "space_group": "P-62m", "property": "optical response and colour of a metal", "method": {"name": "r²SCAN", "program": "dft", "known_error": "In our tests on 21 metals, its reflectance near 633 nm missed the measured one by 4 percentage points in the median, but by 19 to 28 in copper, TiN and AuAl₂, and in an earlier test by 38 in VN."}, "notes": ["The spectrum is that of independent particles, without local fields or spin–orbit coupling. The free electrons' damping isn't calculated, but taken as 0.1 eV. The transitions between bands are smeared by 0.1 eV, and their lifetimes, which would smooth peaks and dips, are left out.", "A reflectance is a flat surface's at normal incidence, and the colour is that of its mirror reflection in daylight. They and ε are means over polarisations. The film is free-standing and has that mean ε, and the sunlight is AM1.5G. The sphere is far smaller than the wavelength, and a value for a range is a mean over photon energy.", "The lowest plasmon is taken as the first energy at which ε₁ rises through zero with an ε₂ under 2, or under 5 if that zero is sharp. The strongest peak of energy loss can lie far higher."], "structure": {"cell": {"a": 7.512, "c": 3.999}, "sites": [["Ca", "3f", 0.4081, 0, 0], ["Pd", "2d", "1/3", "2/3", 0.5], ["In", "3g", 0.7558, 0, 0.5]], "relaxed_in": "r²SCAN", "starting_structure": "a calculated one from the Alexandria database"}, "values": {"unscreened_plasma_energy_of_free_electrons_eV": 4.45, "least_unscreened_plasma_energy_over_polarisations_eV": 3.59, "polarisation_of_plasmon_and_onset": "along c", "lowest_plasmon_eV": 6.79, "interband_onset_eV": null, "reflectance_percent": {"450 nm": 59, "550 nm": 59, "633 nm": 61, "650 nm": 62}, "permittivity_at_633_nm": {"ε1": -8.8, "ε2": 12}, "interband_ε2": {"0.5 eV": 138, "0.75 eV": 60, "1 eV": 31, "1.25 eV": 22, "1.5 eV": 12, "2 eV": 12, "3 eV": 6.8, "5 eV": 3.8}, "plasmonic_quality_−ε1/ε2_at_633_nm": 0.73, "colour_CIELAB": {"L*": 82, "a*": 0, "b*": 2, "C*": 2}, "sunlight_absorbed_by_an_opaque_piece_percent": 30, "daylight_through_a_10_nm_film_percent": 36, "width_of_hyperbolic_range_eV": 0.0, "absorption_of_a_small_sphere_in_water_um2_per_um3": {"400 to 700 nm": 27, "700 to 1350 nm": 5.7}, "mean_interband_ε2_from_800_to_2500_nm": 45}, "ground_state": {"method": "r²SCAN", "program": "dft", "energy_above_hull_meV_per_atom": 83, "magnetic_order": "none"}, "notes_on_the_results": {"notes": ["The free electrons' plasma energy is 4.45 eV (3.6 across c and 5.8 along c). The plasmon is given for light polarised along c, where the crystal conducts best. That polarisation's ε₁ first rises through zero at 2.19 eV, but with an ε₂ of 9.5 that is too damped to count as a plasmon. The lowest zero that is sharp, or has little loss, is the plasmon at 6.79 eV. By axis, the lowest plasmons are: none under 8 eV (a zero at 0.27 eV is too damped) across c and 6.79 eV (a zero at 2.19 eV is too damped) along c.", "Up to 8 eV, the mean ε₂ of the transitions between bands has a local peak of 2.9 at 7.2 eV. For light polarised along c, the ε₂ of the transitions between bands is already over 1 at 0.3 eV, the lowest energy that is looked at, so no onset is given. A clear window, in which it stays under 1 just above the plasmon, is looked for only where the plasmon lies under 5 eV.", "At 633 nm, by axis, ε is −12 + 14i across c and −2.6 + 7.5i along c. Depending on the polarisation, it reflects 69% across c and 46% along c, a contrast of 22 points by the unrounded values.", "The absorption of a small sphere of it in water has no strong, clear peak between 0.5 and 5 eV, but rises to 120 μm² per μm³ by 5 eV. The sphere's plasmon needs ε₁ near −3.5 and a small ε₂.", "From 6.80 eV to 7.30 eV, ε₁ is negative for one polarisation and positive for another, and that is the widest of several such stretches. But to count as hyperbolic it has to be larger in size than ε₂ in both, and no such range is 0.05 eV wide. Within that stretch it comes nearest at 7.08 eV, where ε is −0.67 + 2.5i across c and 0.51 + 3.0i along c."]}, "run_times": {"this_property": ["r²SCAN single point with independent-particle optics (8 atoms, 396 k-points, 135 bands, k·p interpolation between the k-points): 2.4 min on 4 vCPUs (Intel Xeon)."]}}